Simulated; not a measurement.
{"step": "(Cp)* + O* → cyclo[CCHCHCHCH]* + OH*", "abbreviations": {"Cp": "cyclopentadienyl, C5H5"}, "face": "W(110)", "about": "Part of a network of reactions for the thermal atomic layer deposition of W on itself. The slab was cut from the crystal at rev-vdW-DF2's lattice (a = 3.172 Å), and is 6.7 Å thick, with its lowest 50% of atoms held. In rev-vdW-DF2's tests of this slab with Cl, CO and an adatom, a finer k-mesh than the energies' moved an energy of adsorption by up to 0.04 eV (2.1%), a wider cell (where the site was the same) by 0.010 eV (0.5%), and more held layers by 0.02 eV (0.8%), where the percentages are of those energies' mean size.", "method": "Plane-wave PAW DFT in our DFT code. rev-vdW-DF2 made the structures and vibrations, from starts that learned potentials proposed, and r²SCAN+rVV10, optB88-vdW and RPBE are single points on those structures. optB88-vdW is close kin to rev-vdW-DF2, so their agreement shows little, and RPBE has no dispersion, so it binds large fragments too weakly. A star marks what is adsorbed. Each fragment is alone in its cell on a clean face, where a film that grows is crowded and rough. Energies are electronic, with no zero-point energy unless they say so. The slab is W64, with its lowest 32 atoms held, in a cell of 1.14 nm² by 22.5 Å, with a dipole correction. Its k-mesh is 3×3 for structures and 3×3 for energies, which are extrapolated from a Gaussian smearing of 0.2 eV. Each energy had a search for lower electronic states. rev-vdW-DF2's also tested for a magnet, and the other methods have spin only where it found one. Wavenumbers are with the slab held still, so by the reduced mass the stretch of a bond to one of its atoms is too low, by up to about half where that atom is much the lighter. Reactants and products are each at their lowest found, and apart, from runs that aren't among those timed here. Atoms count as bonded within 1.22 times the sum of their covalent radii plus 0.1 Å, and hollows of different stacking aren't told apart.", "search": "The learned potential PET-MAD began 18 scans and 40 guesses with the bonds half made, and refined the lowest, which it also tried at 24 other places. Another learned potential climbed from 32 copies of the lowest tops. DFT tried 2 of the lowest paths, and a lower one may exist. Moves between sites and conformers are taken to be faster than the step. One calculator jumped between all these structures, which is the likely cause of any warning on its trajectory's energy.", "known_errors": ["Against 15 barriers of small molecules on Ru, Rh, Ir and NiAl, derived from measurements (three are those of functionals that match molecular beams, one of them RPBE), the mean absolute error was 0.41 eV (46% of the mean size) in rev-vdW-DF2, 0.50 (55%) in r²SCAN+rVV10, 0.35 (39%) in optB88-vdW and 0.16 (18%) in RPBE. On average rev-vdW-DF2 put the 7 from the gas 0.56 eV (77%) too low, the 5 splittings on the surface 0.29 eV (31%) too low and the 3 recombinations 0.28 eV (22%) too high. In rev-vdW-DF2, 29 differences between them of over 0.2 eV (0.87 on average) were 58% off, and 86% had the right sign. So rev-vdW-DF2 missed our pass mark (0.2 eV and 25%, with differences under 50% off and 85% right in sign). RPBE met it. Trends between faces are barely tested. No measured case had a halogen, a precursor or a large ligand, or was on Mo or a silicide.", "A random 162 steps were searched again on PET-MAD alone, about three times as hard and from another seed. In rev-vdW-DF2 its top was over 0.1 eV lower (about 14% of a typical barrier) in 24, and that much higher in 11. Only 10 of the lower ones were converged saddles that lead to the products, and those were at most 0.5 eV lower.", "As a test of the program alone, VASP made r²SCAN+rVV10 single points on the same structures for 1099 steps of smaller fragments without spin. Its barriers differed from our DFT code's by a mean 0.004 eV (0.6% of their mean size), and by at most 0.03."], "outcome": "The top is a saddle that was converged on DFT's forces, with a negative curvature along its mode. DFT relaxations from its two sides gave the structures before and after it. Those could stop at 0.05 eV/Å, so either may be a shelf and no true minimum.", "top_above_the_reactants_eV": {"rev-vdW-DF2": 1.45, "r²SCAN+rVV10": 1.54, "optB88-vdW": 1.49, "RPBE": 1.51, "range": "0.09 eV, 6% of their mean size (0.09 eV without RPBE)"}, "reaction_energy_eV": {"rev-vdW-DF2": 1.0, "r²SCAN+rVV10": 0.96, "optB88-vdW": 1.02, "RPBE": 1.02, "range": "0.06 eV, 6% of their mean size (0.06 eV without RPBE)", "signs": "agree"}, "rates": {"about": "By transition-state theory, at kT/h over the highest in free energy of the top and the two sides, with no tunnelling, diffusion or count of equivalent paths. Where two fragments meet, a constant is per site, and is to be multiplied by both coverages. The adsorbate's atoms vibrate harmonically on a rigid slab, with imaginary modes and those under 50 cm⁻¹ raised to that, which understates the entropy of what is loosely bound.", "°C": [200, 300, 400], "forward": {"rev-vdW-DF2_zero_point_change_to_the_top_eV": -0.14, "rev-vdW-DF2_prefactor_over_the_top_at_300_°C_per_s": "8.1e+12", "log10_rate_constant_per_s": {"rev-vdW-DF2": [-1.2, 1.3, 3.1], "r²SCAN+rVV10": [-2.0, 0.6, 2.5], "optB88-vdW": [-1.6, 1.0, 2.8], "RPBE": [-1.8, 0.8, 2.7], "range": [0.8, 0.7, 0.6], "range_without_RPBE": [0.8, 0.7, 0.6]}}, "backward": {"rev-vdW-DF2_zero_point_change_to_the_top_eV": -0.14, "rev-vdW-DF2_prefactor_over_the_top_at_300_°C_per_s": "6.4e+12", "log10_rate_constant_per_s": {"rev-vdW-DF2": [9.4, 10.0, 10.5], "r²SCAN+rVV10": [8.2, 9.0, 9.6], "optB88-vdW": [9.2, 9.9, 10.4], "RPBE": [9.0, 9.7, 10.2], "range": [1.2, 1.0, 0.9], "range_without_RPBE": [1.2, 1.0, 0.9]}}}, "in_rev-vdW-DF2": {"apart": {"(Cp)*": "C to 1 W; C to 2 W (×4)", "O*": "O to 3 W", "cyclo[CCHCHCHCH]*": "C to 2 W (×3); C to 1 W (×2)", "OH*": "O to 3 W"}, "along_the_path": {"before": {"eV_against_the_top_on_the_structures_mesh": -1.43, "parting_C1–H2_Å": 1.1, "forming_H2–O11_Å": 2.6, "bonded": "C to 2 W (×3); C to 1 W (×2); O to 3 W"}, "top": {"eV_against_the_top_on_the_structures_mesh": 0.0, "parting_C1–H2_Å": 1.56, "forming_H2–O11_Å": 1.15, "bonded": "C to 2 W (×3); H to 1 W; C to 1 W (×2); O to 3 W"}, "after": {"eV_against_the_top_on_the_structures_mesh": -0.17, "parting_C1–H2_Å": 2.3, "forming_H2–O11_Å": 0.99, "bonded": "C to 3 W; C to 1 W (×2); C to 2 W (×2); O to 2 W"}}, "at_the_top": {"bonds_to_the_slab_Å": {"C1–W(s)": [2.22, 2.53], "H2–W(s)": [2.12], "C3–W(s)": [2.16], "C5–W(s)": [2.45, 2.6], "C7–W(s)": [2.5, 2.54], "C9–W(s)": [2.17], "O11–W(s)": [2.1, 2.1, 2.38]}, "own_bonds_Å": {"C1–C3": 1.48, "C3–C5": 1.47, "C5–C7": 1.47, "C1–C9": 1.49, "C7–C9": 1.47, "H2–O11": 1.15}, "bader_charge_e": -1.93, "bader_charges_e": {"C1": -0.53, "C3": -0.25, "C5": -0.23, "C7": -0.24, "C9": -0.24, "O11": -1.15}, "work_function_eV": {"clean": 5.02, "with_it": 4.45}, "d_band_centre_of_the_bonded_atoms_when_clean_eV": 0.0, "largest_move_of_a_slab_atom_Å": 0.11, "wavenumbers_cm-1": "980i 123 158 196 204 300 331 340 419 515 586 603 647 708 732 758 813 869 899 936 969 1007 1080 1162 1169 1188 1260 1268 1432 3067 3074 3083 3091", "structure_Å": "C1 0.00 0.00 1.87; H2 -0.60 1.44 1.92; C3 1.39 0.37 2.21; H4 1.68 1.25 2.79; C5 2.15 -0.88 2.22; H6 3.12 -0.96 2.71; C7 1.20 -2.01 2.19; H8 1.43 -2.95 2.69; C9 -0.17 -1.45 2.16; H10 -0.96 -1.83 2.80; O11 -0.69 2.47 1.43; W(s) -1.16 0.57 0.07; W(s) 1.71 0.52 0.08; W(s) 2.55 -2.04 0.10; W(s) -0.18 -2.03 0.07; W(s) -2.08 3.20 0.03; W(s) 0.76 3.15 0.05"}}, "run_times": ["a search for a fragment's poses with the learned potential PET-MAD (74 atoms): 414 s on 16 vCPUs (Intel Xeon).", "a search for a step's saddles with the learned potential PET-MAD (75 atoms): 258 s on 16 vCPUs (Intel Xeon).", "rev-vdW-DF2 search for a saddle and its ends in our DFT code, with the learned potential PET-MAD choosing the steps (75 atoms): 1,336 s on 16 vCPUs (Intel Xeon).", "rev-vdW-DF2 relaxation of a slab in our DFT code (64 atoms): 78 s on 16 vCPUs (Intel Xeon).", "rev-vdW-DF2 single point on a slab in our DFT code, with a search for lower electronic states, 3 runs (64 to 75 atoms): 35 to 337 s each on 16 vCPUs (AMD EPYC).", "r²SCAN+rVV10 single point on a slab in our DFT code, with a search for lower electronic states, 2 runs (64 to 75 atoms): 158 to 196 s each on 16 vCPUs (AMD EPYC, Intel Xeon).", "optB88-vdW single point on a slab in our DFT code, with a search for lower electronic states, 2 runs (64 to 75 atoms): 44 to 75 s each on 16 vCPUs (AMD EPYC).", "RPBE single point on a slab in our DFT code, with a search for lower electronic states, 2 runs (64 to 75 atoms): 36 to 51 s each on 16 vCPUs (AMD EPYC).", "searches for saddles and their ends with a learned potential, and not DFT (75 atoms): 8 s on one shared H100.", "rev-vdW-DF2 force constants of an adsorbate by finite differences in our DFT code, 2 runs (75 atoms): 626 to 1,305 s each on 16 vCPUs (AMD EPYC, Intel Xeon)."]}